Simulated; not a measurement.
{"formula": "Pd3Pt2", "space_group": "I4/mmm", "property": "optical response and colour of a metal", "method": {"name": "r²SCAN", "program": "dft", "known_error": "In our tests on 21 metals, its reflectance near 633 nm missed the measured one by 4 percentage points in the median, but by 19 to 28 in copper, TiN and AuAl₂, and in an earlier test by 38 in VN."}, "notes": ["The spectrum is that of independent particles, without local fields or spin–orbit coupling. The free electrons' damping isn't calculated, but taken as 0.1 eV. The transitions between bands are smeared by 0.1 eV, and their lifetimes, which would smooth peaks and dips, are left out.", "A reflectance is a flat surface's at normal incidence, and the colour is that of its mirror reflection in daylight. They and ε are means over polarisations. The film is free-standing and has that mean ε, and the sunlight is AM1.5G. The sphere is far smaller than the wavelength, and a value for a range is a mean over photon energy.", "These are the figures of the magnetic order that is given, and can change much with that order. The plasma energy and colour can be far off if the moments are false.", "The lowest plasmon is taken as the first energy at which ε₁ rises through zero with an ε₂ under 2, or under 5 if that zero is sharp.", "The remaining notes are on the crystal's structure and ground state.", "The magnetic orders were compared without spin–orbit coupling, which is strong on Pt, and can change which is lowest."], "caution": "The crystal's structure or ground state is in some doubt; see the notes after the results.", "values": {"unscreened_plasma_energy_of_free_electrons_eV": 6.94, "least_unscreened_plasma_energy_over_polarisations_eV": 6.5, "polarisation_of_plasmon_and_onset": "none, as they are those of the mean ε", "lowest_plasmon_eV": null, "interband_onset_eV": null, "reflectance_percent": {"450 nm": 68, "550 nm": 73, "633 nm": 77, "650 nm": 77}, "permittivity_at_633_nm": {"ε1": -21, "ε2": 20}, "interband_ε2": {"0.5 eV": 86, "0.75 eV": 59, "1 eV": 45, "1.25 eV": 37, "1.5 eV": 31, "2 eV": 19, "3 eV": 11, "5 eV": 4.3}, "plasmonic_quality_−ε1/ε2_at_633_nm": 1.1, "colour_CIELAB": {"L*": 89, "a*": 1, "b*": 4, "C*": 4}, "sunlight_absorbed_by_an_opaque_piece_percent": 22, "daylight_through_a_10_nm_film_percent": 20, "width_of_hyperbolic_range_eV": 0.0, "absorption_of_a_small_sphere_in_water_um2_per_um3": {"400 to 700 nm": 12, "700 to 1350 nm": 2.3}, "mean_interband_ε2_from_800_to_2500_nm": 48}, "structure": {"cell": {"a": 2.766, "c": 19.708}, "sites": [["Pd", "2a", 0, 0, 0], ["Pd", "4e", 0, 0, 0.2001], ["Pt", "4e", 0, 0, 0.4]], "relaxed_in": "r²SCAN", "starting_structure": "a calculated one from the Alexandria database"}, "ground_state": {"method": "r²SCAN", "program": "dft", "energy_above_hull_meV_per_atom": 12, "magnetic_order": "ferromagnetic"}, "notes_on_the_results": {"notes": ["The free electrons' plasma energy is 6.94 eV (7.2 across c and 6.5 along c). The mean ε₁ first rises through zero at 7.77 eV, but with an ε₂ of 2.5 that is too damped to count as a plasmon. With such a loss a zero counts only if its width is under a fifth of its energy, and this one's width is 5.59 eV. The mean ε has no plasmon up to 24 eV.", "The mean ε₂ of the transitions between bands is already over 1 at 0.3 eV, the lowest energy that is looked at, so no onset is given.", "The absorption of a small sphere of it in water has no strong, clear peak between 0.5 and 5 eV, but rises to 121 μm² per μm³ by 5 eV. The sphere's plasmon needs ε₁ near −3.5 and a small ε₂.", "From 7.62 eV to 7.83 eV, ε₁ is negative for one polarisation and positive for another. But to count as hyperbolic it has to be larger in size than ε₂ in both, and no such range is 0.05 eV wide. Within that stretch it comes nearest at 7.73 eV, where ε is −0.10 + 2.6i across c and 0.10 + 2.5i along c.", "The remaining notes are on the crystal's structure and ground state.", "DFT often gives a metal weak moments that the real one lacks, so this one's may not be real.", "Spin–orbit coupling takes the ground state's largest spin moment from 0.44 to 0.26 μB."]}, "run_times": {"this_property": ["r²SCAN single point with independent-particle optics (5 atoms, 1,323 k-points, 49 empty bands, spin-polarised): 40 min on 4 vCPUs (AMD EPYC)."]}}